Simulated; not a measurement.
{"formula": "Y3AlS", "space_group": "Pnma", "property": "Bader charges", "method": {"name": "r²SCAN+rVV10, with Bader's analysis of the density", "program": "our DFT code", "known_error": "In our tests on over 100 crystals, our DFT code's and VASP's mean charges of an element differed by 0.01 e in the median, and by about 0.3 e at most, in perchlorates, where our DFT code's match a calculation with all the electrons."}, "notes": ["A Bader charge is not an oxidation state: in a salt it's usually smaller, and in an alloy it also counts how the atoms share the space.", "Our own script averages the atoms' charges, and gives any maximum of the density on a bond between two like atoms of a non-metal or metalloid to those atoms.", "Electrons between the atoms, as in an electride, count as an atom's unless the density has a maximum there."], "caution": "The crystal's structure or ground state is in some doubt; see the notes after the results.", "values": {"mean_charges_e": {"Y": 1.34, "Al": -2.18, "S": -1.8}, "mean_basin_volumes_Å3": {"Y": 19.6, "Al": 40.5, "S": 26.1}, "electrons_outside_the_atoms_per_formula_unit": 0.05}, "structure": {"cell": {"a": 8.931, "b": 3.873, "c": 14.572}, "sites": [["Y", "4c", 0.0297, 0.25, 0.1144], ["Y", "4c", 0.1608, 0.25, 0.5115], ["Y", "4c", 0.2947, 0.25, 0.7837], ["Al", "4c", 0.4316, 0.25, 0.1731], ["S", "4c", 0.1577, 0.25, 0.9465]], "relaxed_in": "r²SCAN+rVV10", "starting_structure": "a calculated one from the Alexandria database"}, "ground_state": {"method": "r²SCAN+rVV10", "program": "our DFT code", "energy_above_hull_meV_per_atom": 20, "magnetic_order": "ferromagnetic", "kind_of_order_is_decided_in_this_method": false}, "notes_on_the_results": {"notes": ["The density has maxima away from the nuclei, whose 0.05 electrons per formula unit belong to no atom.", "The remaining notes are on the crystal's structure and ground state.", "The magnetic order is undecided, since a rougher run with opposed spins, which are slight within the atomic spheres, ended near or below parallel spins and wasn't followed up. DFT often gives a metal weak moments that the real one lacks, so this one's may not be real."]}, "run_times": {"this_property": ["Our DFT code, r²SCAN+rVV10 single point with Bader charges (20 atoms, 198 k-points, spin-polarised): 65 s on 16 vCPUs (AMD EPYC)."]}}